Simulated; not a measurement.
{"formula": "Sc6CuSe2", "space_group": "P-62m", "property": "magnetic moments under pressure", "method": {"name": "r²SCAN, from cells of slightly less and more volume with the shape and atoms relaxed, at 0 K", "program": "dft", "known_error": "In our tests of r²SCAN on three strongly magnetic metals, the net moment's fall with pressure was within 12% of the measured one in two of them, but three times too small in YFe₂, and in 29 crystals whose d ln m/d ln V was 1 or more, another meta-GGA found no magnetic order in half, and typically differed by a factor of two in the rest."}, "caution": "The crystal's structure or ground state is in some doubt; see the notes after the results.", "values": {"log_moment_slope_with_log_volume": 3.94, "hydrostatic_bulk_modulus_GPa": 79.8}, "structure": {"cell": {"a": 7.483, "c": 3.686}, "sites": [["Sc", "3f", 0.4006, 0, 0], ["Sc", "3g", 0.7472, 0, 0.5], ["Cu", "1a", 0, 0, 0], ["Se", "2d", "1/3", "2/3", 0.5]], "relaxed_in": "r²SCAN", "starting_structure": "a calculated one from the Open Quantum Materials Database"}, "ground_state": {"method": "r²SCAN", "program": "dft", "energy_above_hull_meV_per_atom": 82, "magnetic_order": "ferromagnetic", "kind_of_order_is_decided_in_this_method": false}, "notes_on_the_results": {"notes": ["With 2% less and more volume (steps of 0.02 in ln V), and the shape and atoms relaxed, in the same magnetic order, the pressure changes by +1.66 and −1.53 GPa, which is a bulk modulus of 79.8 GPa. Each 1% of volume changes a by 0.30% and c by 0.40%.", "The integral of the spin density's size, which is 0.07 μB per atom, changes by −8.60% when squeezed and by +7.15% when stretched, so d ln m/d ln V is 3.94. The net moment changes by −0.055 and +0.044 μB per formula unit.", "The remaining notes are on the crystal's structure and ground state.", "The magnetic order is undecided, since the lowest states are too close to rank with confidence. DFT often gives a metal weak moments that the real one lacks, so this one's may not be real."]}, "run_times": {"this_property": ["r²SCAN relaxation in a fixed cell, 5 runs (9 atoms, 686 k-points, spin-polarised): from 40 s (2 steps) to 85 s (4 steps) on 16 vCPUs (Intel Xeon), summing to 5.0 min."]}}